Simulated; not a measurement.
{"formula": "UH2I2Cl2", "space_group": "C2/m", "property": "electric field gradients and quadrupole couplings", "method": {"name": "r²SCAN+rVV10", "program": "dft", "known_error": "In our tests on 74 crystals, none a known magnet or with a U, 83 quadrupole couplings lay typically 10% from the measured ones, but small ones can be far off, and in four salts with nearly degenerate d orbitals Fe's Mössbauer splittings were mostly 1.6 to 3 times too large."}, "notes": ["The gradients are for atoms at rest. Vzz is the tensor's principal value of largest size. A coupling is the size of eQVzz/h, for the isotope's tabulated quadrupole moment Q (Stone, IAEA, INDC(NDS)-0833, 2021).", "Spin–orbit coupling is left out, which can move the gradients at and beside U and I. In our tests it moved some heavy elements' by next to nothing, and Bi's in Bi₂Se₃ by over half.", "The gradients are those of the magnetic state, whose order, uneven filling of the orbitals or slight distortion can give a site a gradient or an asymmetry that the structure's symmetry forbids. Where it makes a site's atoms differ, the largest is given. An NQR line leaves out the hyperfine field of that order, which would split it.", "Our tests had no ²H.", "The remaining notes are on the crystal's structure and ground state.", "A partly filled 5f shell has several states in r²SCAN, and a calculation can end in one that is up to 0.1 eV per atom above the lowest, with another gap and another ranking of the magnetic orders.", "The ground state's moments on uranium are the spins alone, without the orbital moments that spin–orbit coupling brings. The real moments on uranium, and their order, may be quite different, or they may vanish.", "r²SCAN puts the filled 5f levels of uranium too high and the empty ones too low, so the real gap may be much wider than r²SCAN's, as it was by 1.5 to 2 eV in our tests of three dioxides.", "With spin–orbit coupling a gap in r²SCAN+rVV10 is usually too narrow, so it needn't be nearer the real one than the gap without.", "r²SCAN+rVV10 can choose the wrong magnetic order, or give one to a crystal that really has none."], "caution": "The crystal's structure or ground state is in some doubt; see the notes after the results.", "structure": {"cell": {"a": 13.767, "b": 4.43, "c": 9.542, "beta": 133.3}, "sites": [["U", "2a", 0, 0, 0], ["H", "4i", 0.0356, 0, 0.524], ["I", "4i", 0.4282, 0, 0.1418], ["Cl", "4i", 0.2356, 0, 0.3202]], "relaxed_in": "r²SCAN+rVV10", "starting_structure": "a calculated one from the Alexandria database"}, "values": {"sites": {"U": {"Vzz_1e21_V_per_m2": null}, "H": {"Vzz_1e21_V_per_m2": 3.22, "asymmetry": 0.01, "isotope": "2H", "quadrupole_coupling_size_MHz": 0.222, "highest_NQR_line_MHz": 0.167}, "I": {"Vzz_1e21_V_per_m2": -21.5, "asymmetry": 0.12, "isotope": "127I", "quadrupole_coupling_size_MHz": 357, "highest_NQR_line_MHz": 107}, "Cl": {"Vzz_1e21_V_per_m2": 2.21, "asymmetry": 0.02, "Vzz_axis": "towards a neighbouring U", "isotope": "35Cl", "quadrupole_coupling_size_MHz": 4.37, "highest_NQR_line_MHz": 2.18}}}, "ground_state": {"method": "r²SCAN+rVV10", "program": "dft", "energy_above_hull_meV_per_atom": 40, "magnetic_order": "ferromagnetic", "kind_of_order_is_decided_in_this_method": false}, "notes_on_the_results": {"notes": ["In 10²¹ V/m², Vzz comes out as −33.5 (asymmetry 0.02) at U. That isn't given as a value, since the f shell may be partly filled, and this calculation can't be relied on for which of its orbitals are filled.", "By Löwdin's projections, Cl's p orbital along the axis of Vzz holds 1.70 electrons, and the two across it 1.78 each on average. These counts move charge from anions to cations, so they compare only between sites with like neighbours, and to about 0.03 electron. In our tests an imbalance of under 0.2 electron followed the gradient poorly.", "The remaining notes are on the crystal's structure and ground state.", "The magnetic order is undecided, since the lowest states are too close to rank with confidence."]}, "run_times": {"this_property": ["r²SCAN+rVV10 single point with electric field gradients (7 atoms, 192 k-points, spin-polarised): 1.8 min on 16 vCPUs (Intel Xeon).", "r²SCAN+rVV10 single point (7 atoms, 192 k-points, spin-polarised): 3.8 min on 16 vCPUs (Intel Xeon).", "Together these used 89 vCPU-minutes."]}}